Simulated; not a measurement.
{"formula": "Y2Si2O7", "space_group": "P2_1/c", "property": "electronic permittivity and Born charges", "method": {"name": "HSE06 perturbation theory, with the ions held, on the structure from r²SCAN", "program": "dft", "known_error": "In our tests of HSE06 on 19 crystals without moments, the electronic permittivity was typically 2% from the measured one, and at worst 35% too low."}, "notes": ["The indices and the reflectance, at normal incidence, hold well below the gap and above the vibrations, and the polarisability is by Clausius and Mossotti's relation. A single permittivity is a mean over directions, and the single index and the reflectance follow from the mean electronic permittivity. The principal indices are listed lowest first, and the birefringence is their spread.", "Tensors have x along a and y in the plane of a and b, and a Born tensor is that of the atom at its site's listed position, with a row for each direction of the field. An element's sites are numbered in the structure's order.", "The structure's stability wasn't tested in HSE06.", "The remaining notes are on the crystal's structure and ground state.", "The gap in r²SCAN is typically 20 to 30% too narrow, by our tests."], "structure": {"cell": {"a": 4.701, "b": 10.852, "c": 5.594, "beta": 96.08}, "sites": [["Y", "4e", 0.388, 0.1507, 0.5927], ["Si", "4e", 0.1404, 0.6118, 0.3566], ["O", "2a", 0, 0, 0], ["O", "4e", 0.1179, 0.2018, 0.2512], ["O", "4e", 0.2944, 0.5514, 0.1348], ["O", "4e", 0.3772, 0.6823, 0.5399]], "relaxed_in": "r²SCAN", "starting_structure": "a calculated one from the Materials Project"}, "values": {"electronic_permittivity": 2.97, "refractive_index": 1.72, "principal_refractive_indices": [1.693, 1.736, 1.743], "birefringence": 0.051, "reflectance_below_the_gap": 0.071, "electronic_polarisability_Å3_per_formula_unit": 13.4, "electronic_permittivity_tensor": [[2.87, 0, 0.02], [0, 3.04, 0], [0.02, 0, 3.01]], "born_charges_e": [{"site": "Y", "mean": 3.72, "tensor": [[3.32, -0.07, 0.04], [-0.09, 3.97, 0.12], [0.02, 0.07, 3.88]]}, {"site": "Si", "mean": 3.43, "tensor": [[3.55, -0.01, -0.02], [0.11, 3.4, 0.02], [0.02, -0.08, 3.35]]}, {"site": "O1", "mean": -1.97, "tensor": [[-1.71, 0.65, 0.51], [0.74, -2.43, -0.76], [0.52, -0.77, -1.76]]}, {"site": "O2", "mean": -2.05, "tensor": [[-2.22, -0.64, -0.38], [-0.61, -1.89, 0.12], [-0.39, 0.17, -2.05]]}, {"site": "O3", "mean": -2.06, "tensor": [[-1.91, 0.19, 0.61], [0.13, -2.34, -0.19], [0.62, -0.24, -1.93]]}, {"site": "O4", "mean": -2.06, "tensor": [[-1.9, -0.44, -0.51], [-0.53, -1.91, -0.13], [-0.53, -0.03, -2.38]]}]}, "measured": ["Measured on Y2Si2O7 (phase not stated): refractive index 1.738 (at 589 nm, middle principal value).", "Measured on Y2Si2O7 (phase not stated): refractive index 1.744 (at 589 nm, greatest principal value).", "Measured on Y2Si2O7 (phase not stated): refractive index 1.731 (at 589 nm, least principal value)."], "ground_state": {"method": "r²SCAN", "program": "dft", "energy_above_hull_meV_per_atom": 0, "magnetic_order": "none"}, "run_times": {"this_property": ["HSE06 single point (22 atoms, 12 k-points): 19 s on 16 vCPUs (AMD EPYC).", "HSE06 DFPT permittivity and Born charges with their ground state (22 atoms, 12 k-points): 7.6 min on 16 vCPUs (Intel Xeon).", "Together these used 2.1 vCPU-hours."]}}